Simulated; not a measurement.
{"formula": "ScAl3N4", "space_group": "Cm", "property": "surface energy and band edges", "of": {"face": "(1 1 -1)", "terminations": ["Al2N2, with ScAlN2 at 0.93 Å beneath it as cut", "ScAlN2, with Al2N2 at 0.93 Å beneath it as cut"]}, "method": {"name": "r²SCAN on a slab, with HSE06 for the band edges that are marked so", "program": "dft", "known_error": "In our tests on ten faces, ionisation energies were on average 0.4 eV off in HSE06 and 0.8 in r²SCAN, and up to 1.1 and 1.7 too low (MgO), and seven faces' affinities 0.3 and 0.4 eV off on average, and up to 0.9 and 1.2; the surface energy is untested."}, "notes": ["The band edges are the crystal's own, and leave out the face's states in the gap, which either side may hold.", "The cut breaks 9.2 Al–N (1.90 to 1.95 Å) and 3.1 Sc–N (2.01 Å) bonds per nm², for the two new faces together.", "The slab's two sides differ, so its energy and stress are their means, and any pair of numbers is in the order of the terminations.", "The slab is bare and stoichiometric. A learned potential (PET-OMat) chose its cut and starting positions, from which r²SCAN relaxed it, with its middle held. A reconstruction may have been missed.", "The remaining notes are on the crystal's structure and ground state.", "The gap in r²SCAN is typically 20 to 30% too narrow, by our tests."], "caution": "Some of these results are doubtful; see the notes after them.", "values": {"mean_surface_energy_J_per_m2": 1.86, "ionisation_energy_eV": [6.46, 4.29], "electron_affinity_eV": [2.2, 0.03], "ionisation_energy_hse06_eV": [7.05, 4.8], "electron_affinity_hse06_eV": [2.02, -0.23], "filled_surface_states_above_valence_top_eV": 0.67, "empty_surface_states_below_conduction_bottom_eV": 1.54, "mean_tensile_surface_stress_averaged_over_directions_N_per_m": -0.6, "outer_atoms_move_out_from_slab_middle_A": [{"N": {"least": -0.12, "greatest": 0.12}, "Al": -0.37}, {"N": -0.21, "Al": -0.35, "Sc": 0.18}]}, "structure": {"cell": {"a": 11.564, "b": 3.205, "c": 5.596, "beta": 118.94}, "sites": [["Sc", "2a", 0, 0, 0], ["Al", "2a", 0.2402, 0, 0.8994], ["Al", "2a", 0.4946, 0, 0.4882], ["Al", "2a", 0.7479, 0, 0.4151], ["N", "2a", 0.052, 0, 0.6956], ["N", "2a", 0.3007, 0, 0.2941], ["N", "2a", 0.5628, 0, 0.2479], ["N", "2a", 0.7946, 0, 0.7943]], "relaxed_in": "r²SCAN", "starting_structure": "an ordered model of a disordered alloy, made by putting other elements into a structure from the Materials Project or the Crystallography Open Database and relaxing it with the learned potential PET-OMat", "slab": {"atoms": 48, "thickness_A": 16.7, "surface_cell": {"a": 6.0, "b": 6.0, "gamma": 115.0}}}, "ground_state": {"method": "r²SCAN", "program": "dft", "energy_above_hull_meV_per_atom": 157, "magnetic_order": "none"}, "notes_on_the_results": {"notes": ["The surface stress isn't converged with thickness: a thinner slab gives -0.3 N/m."]}, "run_times": {"this_property": ["The learned potential PET-OMat, first guess at the structure, which DFT may not use (8 atoms): 8 s on 4 vCPUs (Intel Xeon).", "The learned potential PET-OMat, screening and relaxations of candidate slabs, 4 runs (at most 128 atoms): from 41 s (1 face) to 5.8 min (14 faces) on 16 vCPUs, summing to 8.4 min.", "r²SCAN relaxation in a fixed cell (56 atoms, 6 k-points, cell with vacuum, 5 steps): 73 s on 4 vCPUs (Intel Xeon 6975P-C).", "r²SCAN relaxation in a fixed cell, 6 runs (cell with vacuum): from 12 s (24 atoms, 15 k-points, 5 steps) to 1.9 min (40 atoms, 84 k-points, 6 steps) on 16 vCPUs (AMD EPYC), summing to 3.7 min.", "r²SCAN single point, 7 runs: from 8 s (8 atoms, 140 k-points) to 43 s (56 atoms, 8 k-points, cell with vacuum) on 4 vCPUs, summing to 1.7 min.", "r²SCAN single point, 19 runs: from 10 s (24 atoms, 28 k-points, cell with vacuum) to 2.2 min (40 atoms, 170 k-points, cell with vacuum) on 16 vCPUs (AMD EPYC), summing to 13 min.", "r²SCAN single point with band energies, 2 runs (cell with vacuum): 44 s (48 atoms, 16 k-points, bands at 29 k-points) and 75 s (88 atoms, 8 k-points, bands at 22 k-points) on 16 vCPUs (AMD EPYC).", "r²SCAN single point with band energies, 2 runs (8 atoms, bands at 1 k-point): 5 s (72 k-points) and 5 s (80 k-points) on 4 vCPUs (Intel Xeon).", "HSE06 single point with band energies (8 atoms, 72 k-points, bands at 6 k-points): 11 s on 16 vCPUs (AMD EPYC).", "HSE06 single point, 3 runs (cell with vacuum): from 1.9 min (32 atoms, 6 k-points) to 8.4 min (56 atoms, 6 k-points) on 16 vCPUs (AMD EPYC), summing to 16 min.", "Together these used 12 vCPU-hours.", "These runs were for 6 cuts of its faces together."]}}